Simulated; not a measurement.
{"formula": "CaSi2O5", "space_group": "P-1", "property": "phonon spectrum", "method": {"name": "harmonic phonons by finite displacements in r²SCAN", "program": "The DFT code for the forces and phonopy 4.13 for the interpolation, with our own scripts for the force constants and sums", "known_error": "In our tests of r²SCAN on insulators without moments, the highest optical frequency at Γ, without any longitudinal shift, was typically 1.3% from the measured one (91 crystals) and the entropy at 298 K 1.2% (62), with nine in ten within about 6 and 4%, but one soft polar mode was 30% too low."}, "notes": ["The force constants are from frozen waves at 8 distinct wavevectors, on a superlattice that is at least 13 Å across.", "The LO–TO splitting is from Born charges and ε∞ found by perturbation theory with r²SCAN.", "The optical frequencies at Γ are without the shift of the longitudinal modes.", "The sums over the modes are given whether or not the crystal survives to each temperature, and leave out anharmonicity and thermal expansion.", "An instability between the calculated wavevectors could be missed, as could a weak one to a uniform strain.", "The Debye temperature is that of a Debye spectrum with the same mean frequency, and can lie far from the usual one, which rests on the sound waves.", "The dispersion's lines are in the reciprocal axes of the conventional cell, and run from Γ up to the wave that doubles the primitive cell. A point with * is interpolated, which is least sure for the lowest branches, and can make a real mode imaginary. At ζ = 0 the longitudinal modes have their shift for that direction. Only the lowest and the highest modes are listed, and … stands for the rest.", "Wavevectors q are in the reciprocal axes of the conventional cell.", "The remaining notes are on the crystal's structure and ground state.", "The measured crystal that matches it was made under high pressure, and may be only metastable at normal pressure.", "The gap in r²SCAN is typically 20 to 30% too narrow, by our tests."], "values": {"has_imaginary_modes": false, "highest_frequency_cm-1": 1093, "optical_frequencies_at_gamma_cm-1": [132, 141, 143, 165, 173, 176, 185, 186, 198, 201, 205, 213, 226, 227, 232, 232, 249, 250, 265, 272, 278, 281, 292, 295, 297, 317, 326, 335, 341, 344, 351, 358, 362, 376, 380, 382, 387, 393, 406, 409, 420, 426, 430, 432, 440, 443, 452, 458, 461, 465, 466, 493, 497, 503, 517, 534, 546, 554, 569, 576, 576, 589, 600, 613, 621, 623, 637, 638, 647, 651, 663, 672, 714, 779, 798, 856, 876, 895, 900, 909, 915, 917, 927, 943, 958, 967, 972, 986, 993, 994, 1039, 1053, 1067], "highest_longitudinal_frequency_at_gamma_cm-1": 1085, "frequencies_at_zone_boundary_cm-1": {"q = (0, 0, 1/2)": [74, 115, 124, 126, 133, 151, 167, 169, 182, 183, 188, 208, 217, 218, 221, 224, 229, 238, 242, 244, 245, 248, 263, 274, 283, 288, 292, 310, 318, 318, 318, 339, 347, 347, 352, 353, 360, 360, 387, 393, 405, 406, 412, 419, 426, 433, 438, 440, 448, 449, 456, 471, 474, 492, 496, 504, 507, 518, 540, 548, 554, 564, 572, 580, 598, 600, 615, 621, 632, 642, 645, 662, 663, 666, 690, 705, 784, 808, 869, 874, 892, 909, 920, 922, 924, 931, 937, 953, 967, 977, 993, 1000, 1036, 1041, 1073, 1083], "q = (1/2, 0, 0)": [81, 112, 113, 128, 129, 143, 157, 165, 177, 179, 192, 196, 213, 213, 222, 223, 228, 232, 241, 242, 244, 265, 273, 280, 283, 292, 298, 299, 308, 312, 330, 333, 343, 344, 354, 358, 364, 371, 384, 390, 396, 400, 413, 422, 424, 441, 444, 452, 452, 457, 463, 464, 479, 491, 495, 499, 506, 514, 537, 540, 547, 562, 572, 576, 595, 602, 605, 622, 622, 631, 656, 663, 672, 673, 688, 688, 787, 795, 878, 893, 895, 897, 912, 918, 930, 934, 958, 969, 969, 984, 986, 1002, 1031, 1042, 1048, 1068], "q = (1/2, 1/2, 0)": [99, 129, 133, 140, 149, 159, 164, 165, 173, 182, 191, 200, 203, 210, 214, 221, 223, 231, 244, 248, 249, 260, 266, 274, 285, 287, 300, 302, 307, 322, 330, 332, 345, 345, 364, 368, 368, 372, 377, 382, 389, 390, 393, 411, 418, 423, 436, 441, 446, 457, 459, 464, 487, 488, 507, 510, 511, 516, 534, 539, 561, 565, 574, 584, 586, 605, 613, 617, 625, 631, 642, 647, 672, 675, 691, 732, 786, 799, 878, 886, 891, 900, 913, 926, 931, 938, 956, 956, 976, 978, 985, 993, 1016, 1030, 1070, 1077], "q = (0, 1/2, 1/2)": [104, 108, 115, 122, 140, 140, 152, 172, 177, 179, 193, 198, 208, 214, 220, 225, 225, 244, 245, 253, 265, 273, 274, 288, 288, 302, 303, 312, 319, 328, 330, 333, 334, 346, 351, 359, 360, 375, 377, 386, 389, 389, 401, 406, 417, 425, 429, 446, 454, 461, 461, 468, 483, 485, 494, 502, 517, 521, 535, 540, 556, 564, 580, 582, 588, 606, 607, 619, 621, 636, 646, 657, 670, 671, 678, 723, 770, 827, 868, 885, 892, 899, 904, 910, 927, 936, 950, 956, 964, 977, 997, 1012, 1014, 1064, 1066, 1075], "q = (1/2, 0, 1/2)": [107, 120, 124, 145, 147, 157, 165, 169, 176, 181, 184, 187, 188, 208, 208, 229, 233, 235, 235, 239, 257, 257, 259, 273, 281, 293, 300, 312, 317, 319, 322, 324, 337, 345, 350, 361, 375, 378, 382, 383, 392, 408, 419, 426, 426, 437, 440, 448, 452, 454, 460, 461, 468, 470, 477, 484, 519, 528, 528, 542, 553, 564, 571, 590, 591, 600, 606, 626, 630, 643, 647, 654, 656, 674, 683, 747, 782, 835, 853, 879, 890, 900, 907, 921, 936, 937, 943, 953, 967, 975, 994, 1006, 1010, 1026, 1069, 1093], "q = (0, 1/2, 0)": [112, 112, 122, 127, 137, 142, 164, 175, 175, 194, 197, 201, 206, 207, 225, 228, 231, 236, 243, 246, 252, 262, 267, 269, 278, 286, 295, 304, 310, 313, 325, 332, 337, 342, 350, 360, 365, 380, 382, 386, 401, 403, 407, 411, 421, 429, 441, 444, 454, 456, 473, 479, 480, 484, 500, 504, 514, 516, 530, 537, 556, 562, 572, 590, 590, 609, 610, 623, 623, 638, 646, 652, 665, 673, 716, 718, 785, 799, 868, 870, 890, 891, 911, 918, 937, 945, 951, 952, 981, 982, 987, 990, 1035, 1050, 1064, 1070], "q = (1/2, 1/2, 1/2)": [120, 131, 141, 153, 158, 166, 168, 168, 174, 184, 193, 194, 201, 203, 217, 220, 228, 239, 241, 248, 257, 271, 277, 281, 287, 290, 297, 301, 303, 318, 318, 329, 329, 334, 350, 351, 362, 377, 381, 384, 394, 399, 403, 407, 415, 421, 446, 458, 460, 463, 464, 465, 480, 492, 493, 505, 509, 515, 527, 529, 542, 562, 564, 578, 589, 593, 596, 615, 638, 641, 652, 655, 682, 691, 701, 702, 804, 815, 866, 868, 888, 899, 913, 917, 939, 945, 945, 961, 962, 975, 982, 1004, 1023, 1046, 1069, 1074]}, "dispersion_cm-1": {"(ζ, 0, 0)": {"ζ = 0": [0, 0, 0, 132, 141, 148, 165, 173, 182, 185, 189, 200, 201, 213, 216, 226, 227, "…", 994, 1039, 1044, 1057, 1067], "ζ = 1/4*": [47, 69, 91, 125, 139, 151, 160, 166, 180, 184, 189, 195, 203, 213, 220, "…", 998, 1038, 1040, 1053, 1067], "ζ = 1/2": [81, 112, 113, 128, 129, 143, 157, 165, 177, 179, 192, 196, 213, 213, 222, "…", 1002, 1031, 1042, 1048, 1068]}, "(0, ζ, 0)": {"ζ = 0": [0, 0, 0, 132, 141, 143, 165, 173, 176, 185, 186, 198, 201, 207, 213, 226, 227, "…", 994, 1039, 1052, 1067, 1069], "ζ = 1/4*": [61, 71, 112, 134, 139, 142, 159, 171, 175, 182, 192, 194, 208, 210, 219, "…", 993, 1037, 1051, 1064, 1070], "ζ = 1/2": [112, 112, 122, 127, 137, 142, 164, 175, 175, 194, 197, 201, 206, 207, 225, "…", 990, 1035, 1050, 1064, 1070]}, "(0, 0, ζ)": {"ζ = 0": [0, 0, 0, 132, 141, 143, 165, 173, 176, 185, 193, 198, 201, 206, 213, 226, 227, "…", 994, 1039, 1053, 1067, 1079], "ζ = 1/4*": [45, 67, 105, 133, 137, 143, 163, 169, 179, 183, 187, 193, 204, 218, 225, "…", 999, 1038, 1046, 1071, 1081], "ζ = 1/2": [74, 115, 124, 126, 133, 151, 167, 169, 182, 183, 188, 208, 217, 218, 221, "…", 1000, 1036, 1041, 1073, 1083]}}, "density_of_states": {"bin_width_cm-1": 100, "percent_of_modes": [1, 11, 15, 15, 14, 10, 10, 2, 5, 10, 5]}, "mean_frequency_cm-1": 502, "mean_frequency_by_element_cm-1": {"Ca": 225, "Si": 556, "O": 536}, "debye_temperature_of_the_mean_frequency_K": 964, "widest_gap_cm-1": 18, "branch_groups": [{"branches": 76, "range_cm-1": [0, 756], "kinetic_energy_percent": {"O": 60, "Si": 24, "Ca": 16}}, {"branches": 2, "range_cm-1": [770, 835], "kinetic_energy_percent": {"O": 77, "Si": 23}}, {"branches": 18, "range_cm-1": [853, 1093], "kinetic_energy_percent": {"O": 71, "Si": 29}}], "zero_point_energy_meV_per_atom": 93.4, "vibrational_free_energy_meV_per_atom": {"50 K": 93, "100 K": 93, "200 K": 88, "298 K": 78, "600 K": 15, "1000 K": -120}, "vibrational_entropy_J_per_K_mol_atoms": {"50 K": 0.3, "100 K": 2.1, "200 K": 7.5, "298 K": 12.9, "600 K": 26.2, "1000 K": 37.9}, "isochoric_heat_capacity_J_per_K_mol_atoms": {"50 K": 1.1, "100 K": 4.6, "200 K": 11.4, "298 K": 15.8, "600 K": 21.6, "1000 K": 23.6}, "isochoric_specific_heat_at_298_K_J_per_g_K": 0.719, "mean_on_site_force_constant_N_per_m": {"Ca": 142, "Si": 629, "O": 338}, "rms_displacement_along_one_axis_at_298_K_Å": {"Ca": 0.077, "Si": 0.056, "O": 0.072}, "rms_displacement_along_one_axis_at_0_K_Å": {"Ca": 0.047, "Si": 0.039, "O": 0.052}, "rms_displacement_by_axis_at_298_K_Å": {"Ca": {"a": 0.089, "b": 0.069, "c": 0.072}, "Si": {"a": 0.061, "b": 0.053, "c": 0.056}, "O": {"a": 0.076, "b": 0.068, "c": 0.072}}}, "structure": {"cell": {"a": 6.52, "b": 7.243, "c": 7.55, "alpha": 69.52, "beta": 81.62, "gamma": 84.79}, "sites": [["Ca", "2i", 0.113, 0.5291, 0.2134], ["Ca", "2i", 0.318, 0.9587, 0.3202], ["Si", "1a", 0, 0, 0], ["Si", "1h", 0.5, 0.5, 0.5], ["Si", "2i", 0.1581, 0.1841, 0.5785], ["Si", "2i", 0.3, 0.7468, 0.778], ["Si", "2i", 0.3739, 0.3015, 0.93], ["O", "2i", 0.025, 0.8477, 0.2417], ["O", "2i", 0.0696, 0.199, 0.387], ["O", "2i", 0.1204, 0.8054, 0.9339], ["O", "2i", 0.2167, 0.496, 0.9002], ["O", "2i", 0.2496, 0.3998, 0.5386], ["O", "2i", 0.2537, 0.1002, 0.9853], ["O", "2i", 0.3263, 0.9985, 0.6338], ["O", "2i", 0.3846, 0.6893, 0.5809], ["O", "2i", 0.4499, 0.6573, 0.2554], ["O", "2i", 0.4779, 0.2761, 0.1231]], "relaxed_in": "r²SCAN", "starting_structure": "a measured one from the Crystallography Open Database"}, "ground_state": {"method": "r²SCAN", "program": "dft", "energy_above_hull_meV_per_atom": 62, "magnetic_order": "none"}, "notes_on_the_results": {"notes": ["The zone's boundary is listed only where a wave doubles the cell. The softest mode there has 36% of its kinetic energy on O, 35% on Ca and 29% on Si, and moves the atoms mostly along a. Ca moves furthest."]}, "run_times": {"this_property": ["r²SCAN single point, 452 runs: from 9 s (32 atoms, 4×4×4 k-mesh) to 46 s (64 atoms, 32 k-points) on 16 vCPUs, summing to 3.2 h.", "r²SCAN DFPT permittivity and Born charges with their ground state (32 atoms, 36 k-points, further k-points of its own for the field's response): 56 s on 16 vCPUs (Intel Xeon).", "phonopy, phonon spectrum and thermal properties from given force constants (32 atoms): 21 s on 4 vCPUs (AMD EPYC).", "phonopy, phonon density of states from given force constants (32 atoms): 9 s on 4 vCPUs (AMD EPYC).", "phonopy, phonon dispersion from given force constants (32 atoms): 2 s on 4 vCPUs (AMD EPYC).", "Together these used 51 vCPU-hours."]}}